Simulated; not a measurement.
{"formula": "ZrCuZn2", "space_group": "Cmcm", "property": "plasma frequency and Fermi velocity", "method": {"name": "r²SCAN", "program": "The DFT code and BoltzTraP2 26.3.1", "known_error": "In our tests on 28 metals, its plasma frequencies missed the measured ones by 13% in the median and were mostly too high, most of all in the magnets Fe and FeSn, at 1.7 and 2.6 times the measured."}, "notes": ["BoltzTraP2 interpolated the bands from 701 irreducible k-points. The sums over the Fermi surface are at 300 K, without spin–orbit coupling. The plasma frequency is Drude's, unscreened. All electrons are taken to have one mean free path λ, which isn't calculated. Correlations that make electrons heavier are left out."], "values": {"plasma_frequency_eV": 4.04, "rms_fermi_velocity_1e5_m_per_s": 4.42, "resistivity_times_mean_free_path_1e-16_ohm_m2": 14.1, "lowest_plasma_frequency_eV": 3.47, "highest_plasma_frequency_eV": 4.41, "resistivity_times_mean_free_path_along_best_axis_1e-16_ohm_m2": 12.2, "resistivity_times_mean_free_path_along_worst_axis_1e-16_ohm_m2": 17.7}, "structure": {"cell": {"a": 4.133, "b": 9.41, "c": 6.333}, "sites": [["Zr", "4c", 0, 0.0818, 0.25], ["Cu", "4c", 0, 0.793, 0.25], ["Zn", "8f", 0, 0.3711, 0.0536]], "relaxed_in": "r²SCAN", "starting_structure": "a calculated one from the Alexandria database"}, "ground_state": {"method": "r²SCAN", "program": "dft", "energy_above_hull_meV_per_atom": 22, "magnetic_order": "none"}, "notes_on_the_results": {"notes": ["The plasma frequency is 4.41 eV along b, 4.16 along a and 3.47 along c, with a root mean square of 4.04. On their own k-mesh, these sums have 0.49 states per eV and atom at the Fermi level.", "The resistivity times λ is 12.2 × 10⁻¹⁶ Ω m² along b, 13.6 along a and 17.7 along c, with a harmonic mean of 14.1."]}, "run_times": {"this_property": ["r²SCAN single point with band energies (8 atoms, 480 k-points, bands at 108 k-points): 21 s on 4 vCPUs (AMD EPYC).", "r²SCAN single point with band energies, 4 runs (8 atoms, 480 k-points): from 11 s (bands at 701 k-points) to 14 s (bands at 320 k-points) on 16 vCPUs (AMD EPYC), summing to 49 s.", "BoltzTraP2, band interpolation and Boltzmann transport, 3 runs (8 atoms, 6 bands): from 6 s (108 irreducible k-points) to 7 s (701 irreducible k-points) on 4 vCPUs (AMD EPYC), summing to 20 s.", "Together these used 16 vCPU-minutes."]}}